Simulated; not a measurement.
{"formula": "Mg2AgGa2Al2", "space_group": "C2/m", "property": "relaxed structure and formation energy", "method": {"name": "r²SCAN", "program": "dft", "known_error": "On alloys and other crystals with few anions or none in our tests, it missed measured formation enthalpies by 0.05 eV per atom and volumes by 1.5% on average. Its competing phases and elements may have used any of our builds. Put on one zero, their energies agreed within 0.13 meV per atom in nine of ten, but about one magnetic run in fifty ended in another state."}, "notes": ["A learned potential took the relaxation's first steps, and DFT finished it. No distortion of lower symmetry was looked for, except any that an order of spins or orbitals brings, so the crystal may be unstable against one.", "The hull is built from a list of measured and predicted phases of these elements, in the same method. Most of those were relaxed by a learned potential and then loosely by DFT, which in a few left the potential's cell as it was.", "In our tests the cohesive energies of 22 transition metals missed by 0.4 eV per atom on average, and a compound carries its elements' errors in proportion.", "The states at the Fermi level are averaged over about 0.1 eV.", "Our list of phases has no other structure of this formula, so none was compared."], "values": {"formation_energy_eV_per_atom": -0.011, "energy_above_hull_meV_per_atom": 118, "cohesive_energy_eV_per_atom": 2.75, "band_gap_eV": 0.0, "states_at_fermi_level_per_eV_per_atom": 0.3, "unenhanced_sommerfeld_coefficient_mJ_per_K2_per_mol_of_atoms": 0.71, "density_g_per_cm3": 4.32, "volume_Å3_per_atom": 19.2, "magnetic_order": "none", "dimensions_of_bonding": 3, "is_polar": false, "nearest_neighbours_Å": {"Ag–Al": 2.57, "Ga–Al": 2.57, "Mg–Ag": 2.89}, "neighbours": {"Mg": "2 Ag at 2.89 Å, 3 Al (1 at 2.97 and 2 at 3.08 Å) and 5 Ga (2 at 3.00, 2 at 3.15 and 1 at 3.21 Å)", "Ag": "2 Al at 2.57 Å, 2 Ga at 2.72 Å and 4 Mg at 2.89 Å", "Ga": "3 Al (2 at 2.57 and 1 at 2.79 Å), 1 Ga at 2.59 Å, 1 Ag at 2.72 Å and 5 Mg (2 at 3.00, 2 at 3.15 and 1 at 3.21 Å)", "Al": "1 Ag at 2.57 Å, 3 Ga (2 at 2.57 and 1 at 2.79 Å), 2 Al at 2.84 Å and 3 Mg (1 at 2.97 and 2 at 3.08 Å)"}, "shortest_distances_of_other_pairs_Å": {"Mg–Mg": 3.61}, "lowest_mixture_of_other_formulas": [{"formula": "MgGa2", "space_group": "P6_3/mmc", "share_of_atoms": 0.429, "formation_energy_eV_per_atom": -0.149, "structure_is_from": "the Materials Project"}, {"formula": "MgAgAl", "space_group": "Cmcm", "share_of_atoms": 0.429, "formation_energy_eV_per_atom": -0.153, "structure_is_from": "our own calculations"}, {"formula": "Al", "share_of_atoms": 0.143}], "energy_above_that_mixture_meV_per_atom": 118}, "structure": {"cell": {"a": 11.181, "b": 4.115, "c": 6.344, "beta": 112.94}, "sites": [["Mg", "4i", 0.3888, 0, 0.6591], ["Ag", "2a", 0, 0, 0], ["Ga", "4i", 0.1068, 0, 0.6815], ["Al", "4i", 0.2492, 0, 0.1534]], "relaxed_in": "r²SCAN", "before_relaxation": {"source": "a calculated one from the Alexandria database", "space_group": "C2/m", "cell": {"a": 11.138, "b": 4.182, "c": 6.37, "beta": 111.84}, "sites": [["Mg", "4i", 0.3909, 0, 0.665], ["Ag", "2a", 0, 0, 0], ["Ga", "4i", 0.1084, 0, 0.6741], ["Al", "4i", 0.2518, 0, 0.1533]]}}, "notes_on_the_results": {"notes": ["The formation energy is relative to hcp Mg, fcc Ag, α-Ga and fcc Al.", "No moments survive from a start with parallel spins."]}, "run_times": {"relaxation_and_ground_state": ["The learned potential PET-MAD, first guess at the structure, which DFT may not use (7 atoms): 10 s on 4 vCPUs (Intel Xeon).", "r²SCAN single point, 3 runs (7 atoms): from 17 s (72 k-points, spin-polarised) to 28 s (270 k-points, spin-polarised, light settings) on 4 vCPUs (Intel Xeon), summing to 62 s.", "r²SCAN single point (7 atoms, 672 k-points): 7 s on 16 vCPUs (AMD EPYC).", "r²SCAN relaxation, 2 runs (7 atoms): 7 s (288 k-points, 10 steps) and 23 s (672 k-points, 11 steps) on 16 vCPUs.", "r²SCAN single point with band energies (7 atoms, 360 k-points, bands at 465 k-points): 14 s on 16 vCPUs (Intel Xeon).", "Together these used 18 vCPU-minutes."]}}